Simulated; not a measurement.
{"material": "IrSn₂ on Ge(110)", "family": "metallic compounds on silicon and germanium", "design": {"semiconductor": "Ge", "face": "(110)", "contact": "IrSn2"}, "name": "IrSn₂ on Ge(110)", "semiconductor": "Ge", "semiconductor_face": "(110)", "contact": "IrSn2", "contact_structure": "relaxed from COD 9009019", "contact_space_group": "Fm-3m", "spin": "none, so any magnetic order is left out", "terminating_element": null, "segregated_element": null, "method": "Periodic cells of alternating semiconductor and contact, each with two interfaces and its own orientation of the contact, which takes the strain. The learned potential PET-MAD chose each cell's endings and arrangement. Our DFT code then relaxed all but the semiconductor's middle in r²SCAN (PAW, 480 eV). A barrier joins r²SCAN's Fermi level to the bulk's HSE06 band edges through the electrostatic potential in that middle, with spin–orbit coupling in the valence edge. It and the interface energy are means of the cell's two interfaces. The interface energy is against the bulk semiconductor and the strained contact, whose strain energy is the learned potential's, at the chemical potentials given, and against the pure element for any added atoms. A relaxation has settled once its forces are under 0.12 eV/Å and the next step promises under 0.03 eV, or once they are under 0.35 eV/Å and two steps have gained under 0.03 eV.", "check_against_measurements": {"summary": "This method failed its comparison with measurements on such contacts. Against published barriers of 12 compound contacts on Si and Ge, half of them sputtered nitrides and most with one reading, it was 0.30 eV off (root mean square). The difference between two contacts was 0.36 eV off, which is worse than the 0.26 eV of predicting none, and had the right sign in only 7 of 18 pairs that differ by 0.2 eV or more. Three of the nitrides, including the worst miss, had an amorphous layer at the interface, which the calculation lacks, but it fails without them too. SiGe and interface energies are unchecked. So these values are this method's, and aren't known to be a real contact's.", "properties": {}}, "known_limit": "In the comparison with measurements, six of the seven contacts on Ge whose electron barriers were calculated under 0.35 eV measure 0.49 to 0.60 eV. So a low calculated electron barrier on Ge, or a high one for holes, is probably not a real contact's.", "notes": ["every interface is clean and at 0 K; the search lets the outer 3 to 4 Å of each crystal mix, which for a reactive metal can take up most or all of the contact, as that may be only 11 Å thick", "the search is short and can miss the lowest arrangement, and the barriers have no image lowering or band bending", "the k-mesh is shifted to leave out the zone's centre, so states at a band's very edge aren't sampled; a negative barrier means that the Fermi level lies in the band, and its size is rough", "VASP supplied the band edges' small steps from the k-mesh to the true extrema, and the spin–orbit shift"], "caution": "Some of these results are doubtful; see the notes after them.", "electron_barrier_eV": 0.63, "hole_barrier_eV": 0.02, "hse06_band_gap_eV": 0.65, "interface_energy_J_per_m2": 0.82, "values_are": "means over the cells", "cells_without_a_result": 0, "barrier_standard_error_eV": 0.1, "barrier_standard_error_is": "from the 0.14 eV by which such a contact's cells usually scatter", "chemical_potentials_against_the_elements_eV": {"Ge": 0.0, "Ir": -0.57, "Sn": -0.29}, "cells": [{"contact_face": "(110)", "contact_strains_percent": [2.9, 2.9], "area_angstrom2": 91.1, "formula": "Ge104Ir21Sn42", "electron_barrier_eV": 0.61, "hole_barrier_eV": 0.04, "interface_energy_J_per_m2": 0.74, "k_mesh": [4, 2, 1], "largest_force_eV_per_angstrom": 0.04, "relaxation_settled": true, "thickest_mixed_layer_angstrom": 0.0, "contact_atoms": 63, "contact_atoms_over_3.6_angstrom_from_the_semiconductors": 45, "structure_from_the_learned_potential": {"lattice_angstrom": [[8.027, 0.0, 0.0], [0.0, 11.351, 0.0], [-2.676, 3.781, 41.69]], "species": ["Sn", "Sn", "Sn", "Sn", "Ir", "Sn", "Sn", "Ir", "Ir", "Sn", "Sn", "Ir", "Ir", "Sn", "Sn", "Sn", "Sn", "Ir", "Ge", "Ge", "Ge", "Ge", "Ge", "Ge", "Ge", "Ge", "Ge", "Ge", "Ge", "Ge", "Ge", "Ge", "Ge", "Ge", "Ge", "Ge", "Ge", "Ge", "Ge", "Ge", "Ge", "Ge", "Ge", "Ge", "Ge", "Ge", "Ge", "Ge", "Ge", "Ge", "Ge", "Ge", "Ge", "Ge", "Ge", "Ge", "Ge", "Ge", "Ge", "Ge", "Ge", "Ge", "Ge", "Ge", "Ge", "Ge", "Ge", "Ge", "Ge", "Ge", "Ge", "Ge", "Ge", "Ge", "Ge", "Ge", "Ge", "Ge", "Ge", "Ge", "Ge", "Ge", "Ge", "Ge", "Ge", "Ge", "Ge", "Ge", "Ge", "Ge", "Ge", "Ge", "Ge", "Ge", "Ge", "Ge", "Ge", "Ge", "Ge", "Ge", "Ge", "Ge", "Ge", "Ge", "Ge", "Ge", "Ge", "Ge", "Ge", "Ge", "Ge", "Ge", "Ge", "Ge", "Ge", "Ge", "Ge", "Ge", "Ge", "Ge", "Ge", "Ge", "Ir", "Sn", "Sn", "Sn", "Sn", "Ir", "Ir", "Sn", "Sn", "Ir", "Ir", "Sn", "Ir", "Sn", "Sn", "Sn", "Sn", "Sn", "Sn", "Sn", "Sn", "Sn", "Sn", "Sn", "Ir", "Ir", "Ir", "Sn", "Sn", "Sn", "Sn", "Sn", "Sn", "Ir", "Ir", "Ir", "Sn", "Sn", "Sn", "Sn", "Sn", "Sn", "Ir", "Ir", "Ir"], "cartesian_positions_angstrom": [[2.311, 1.548, -16.574], [7.7, 11.22, -16.569], [7.614, 5.48, -16.504], [2.408, 7.291, -16.501], [7.62, 2.622, -16.457], [4.971, 3.554, -16.404], [5.047, 9.22, -16.397], [2.4, 10.153, -16.455], [5.014, 6.389, -16.344], [0.849, 9.074, -14.66], [1.146, 3.704, -14.665], [3.495, 2.528, -14.349], [6.522, 10.246, -14.336], [6.254, 1.598, -14.28], [3.763, 11.184, -14.283], [3.607, 5.52, -14.198], [6.419, 7.246, -14.197], [1.0, 6.386, -14.085], [1.649, 8.135, -12.16], [0.365, 4.63, -12.154], [2.251, 2.827, -12.109], [7.792, 9.947, -12.11], [6.374, 3.068, -12.068], [3.662, 9.708, -12.072], [5.794, 8.508, -11.976], [4.245, 4.272, -11.97], [6.044, 1.463, -10.168], [3.997, 11.31, -10.168], [2.018, 1.405, -10.112], [8.021, 11.365, -10.111], [6.024, 7.084, -9.983], [4.019, 5.694, -9.977], [1.991, 7.089, -9.954], [0.023, 5.684, -9.954], [5.996, 2.788, -8.063], [2.005, 2.803, -8.06], [4.042, 9.984, -8.063], [0.005, 9.968, -8.06], [2.028, 8.566, -8.01], [6.031, 8.535, -8.014], [4.006, 4.236, -8.014], [8.009, 4.206, -8.011], [6.02, 7.095, -6.02], [6.02, 1.419, -6.02], [2.007, 7.095, -6.02], [2.007, 1.419, -6.02], [0.0, 0.0, -6.02], [0.0, 5.676, -6.02], [4.013, 0.0, -6.02], [4.013, 5.676, -6.02], [0.0, 9.932, -4.013], [0.0, 4.257, -4.013], [4.013, 9.932, -4.013], [4.013, 4.257, -4.013], [2.007, 2.838, -4.013], [2.007, 8.514, -4.013], [6.02, 2.838, -4.013], [6.02, 8.514, -4.013], [2.007, 1.419, -2.007], [2.007, 7.095, -2.007], [6.02, 1.419, -2.007], [6.02, 7.095, -2.007], [4.013, 5.676, -2.007], [4.013, 0.0, -2.007], [0.0, 5.676, -2.007], [0.0, 0.0, -2.007], [4.013, 4.257, 0.0], [4.013, 9.932, 0.0], [0.0, 4.257, 0.0], [0.0, 9.932, 0.0], [6.02, 8.514, 0.0], [6.02, 2.838, 0.0], [2.007, 8.514, 0.0], [2.007, 2.838, 0.0], [6.02, 7.095, 2.007], [6.02, 1.419, 2.007], [2.007, 7.095, 2.007], [2.007, 1.419, 2.007], [0.0, 0.0, 2.007], [0.0, 5.676, 2.007], [4.013, 0.0, 2.007], [4.013, 5.676, 2.007], [0.0, 9.932, 4.013], [0.0, 4.257, 4.013], [4.013, 9.932, 4.013], [4.013, 4.257, 4.013], [2.007, 2.838, 4.013], [2.007, 8.514, 4.013], [6.02, 2.838, 4.013], [6.02, 8.514, 4.013], [2.007, 1.419, 6.02], [2.007, 7.095, 6.02], [6.02, 1.419, 6.02], [6.02, 7.095, 6.02], [4.013, 5.676, 6.02], [4.013, 0.0, 6.02], [0.0, 5.676, 6.02], [0.0, 0.0, 6.02], [8.004, 4.203, 8.009], [4.003, 4.234, 8.013], [2.023, 8.565, 8.01], [6.027, 8.536, 8.013], [8.028, 9.968, 8.059], [4.036, 9.983, 8.063], [2.002, 2.801, 8.06], [5.992, 2.785, 8.063], [0.016, 5.68, 9.952], [1.985, 7.084, 9.952], [4.013, 5.691, 9.976], [6.018, 7.08, 9.979], [8.015, 11.36, 10.113], [2.012, 1.402, 10.111], [3.988, 11.307, 10.168], [6.039, 1.457, 10.167], [4.243, 4.267, 11.968], [5.777, 8.5, 11.972], [3.646, 9.702, 12.066], [6.372, 3.06, 12.067], [7.781, 9.933, 12.108], [2.247, 2.825, 12.108], [0.36, 4.628, 12.152], [1.636, 8.123, 12.16], [0.994, 6.378, 14.08], [6.413, 7.237, 14.19], [3.6, 5.509, 14.2], [3.762, 11.176, 14.279], [6.252, 1.587, 14.278], [6.522, 10.236, 14.339], [3.488, 2.523, 14.347], [1.141, 3.695, 14.663], [0.844, 9.064, 14.667], [5.01, 6.382, 16.34], [2.4, 10.146, 16.455], [4.968, 3.544, 16.399], [7.615, 2.618, 16.455], [5.049, 9.213, 16.398], [2.405, 7.286, 16.5], [7.609, 5.476, 16.502], [7.7, 11.219, 16.568], [2.313, 1.543, 16.574], [6.345, 7.369, 18.641], [1.011, 3.57, 18.654], [3.736, 11.091, 18.681], [0.979, 9.202, 18.659], [3.674, 5.396, 18.638], [6.282, 1.663, 18.682], [0.996, 6.383, 18.647], [3.672, 2.608, 18.667], [6.351, 10.158, 18.667], [2.365, 7.352, 20.818], [5.044, 3.578, 20.862], [7.718, 11.132, 20.851], [4.979, 9.196, 20.869], [7.652, 5.418, 20.836], [2.298, 1.62, 20.827], [5.009, 6.385, 20.828], [7.686, 2.601, 20.845], [2.337, 10.166, 20.86], [6.363, 7.347, 23.028], [1.06, 3.534, 23.009], [3.67, 11.153, 23.05], [0.997, 9.181, 23.046], [3.607, 5.456, 23.007], [6.332, 1.629, 23.034], [0.994, 6.392, 23.022], [3.672, 2.591, 23.024], [6.352, 10.167, 23.04]]}, "structure_relaxed_in_r2scan": {"lattice_angstrom": [[8.027, 0.0, 0.0], [0.0, 11.351, 0.0], [-2.68, 3.778, 41.675]], "species": ["Sn", "Sn", "Sn", "Sn", "Ir", "Sn", "Sn", "Ir", "Ir", "Sn", "Sn", "Ir", "Ir", "Sn", "Sn", "Sn", "Sn", "Ir", "Ge", "Ge", "Ge", "Ge", "Ge", "Ge", "Ge", "Ge", "Ge", "Ge", "Ge", "Ge", "Ge", "Ge", "Ge", "Ge", "Ge", "Ge", "Ge", "Ge", "Ge", "Ge", "Ge", "Ge", "Ge", "Ge", "Ge", "Ge", "Ge", "Ge", "Ge", "Ge", "Ge", "Ge", "Ge", "Ge", "Ge", "Ge", "Ge", "Ge", "Ge", "Ge", "Ge", "Ge", "Ge", "Ge", "Ge", "Ge", "Ge", "Ge", "Ge", "Ge", "Ge", "Ge", "Ge", "Ge", "Ge", "Ge", "Ge", "Ge", "Ge", "Ge", "Ge", "Ge", "Ge", "Ge", "Ge", "Ge", "Ge", "Ge", "Ge", "Ge", "Ge", "Ge", "Ge", "Ge", "Ge", "Ge", "Ge", "Ge", "Ge", "Ge", "Ge", "Ge", "Ge", "Ge", "Ge", "Ge", "Ge", "Ge", "Ge", "Ge", "Ge", "Ge", "Ge", "Ge", "Ge", "Ge", "Ge", "Ge", "Ge", "Ge", "Ge", "Ge", "Ir", "Sn", "Sn", "Sn", "Sn", "Ir", "Ir", "Sn", "Sn", "Ir", "Ir", "Sn", "Ir", "Sn", "Sn", "Sn", "Sn", "Sn", "Sn", "Sn", "Sn", "Sn", "Sn", "Sn", "Ir", "Ir", "Ir", "Sn", "Sn", "Sn", "Sn", "Sn", "Sn", "Ir", "Ir", "Ir", "Sn", "Sn", "Sn", "Sn", "Sn", "Sn", "Ir", "Ir", "Ir"], "cartesian_positions_angstrom": [[2.322, 1.551, -16.568], [7.71, 11.226, -16.572], [7.619, 5.486, -16.492], [2.412, 7.284, -16.498], [7.614, 2.609, -16.45], [4.956, 3.56, -16.379], [5.066, 9.22, -16.381], [2.413, 10.166, -16.448], [5.02, 6.391, -16.336], [0.879, 9.067, -14.654], [1.128, 3.705, -14.654], [3.454, 2.514, -14.362], [6.581, 10.264, -14.369], [6.247, 1.598, -14.265], [3.778, 11.18, -14.261], [3.596, 5.54, -14.185], [6.432, 7.241, -14.183], [0.996, 6.385, -14.09], [1.612, 8.131, -12.132], [0.391, 4.65, -12.133], [2.26, 2.828, -12.109], [7.764, 9.942, -12.107], [6.4, 3.069, -12.05], [3.633, 9.707, -12.046], [5.769, 8.491, -11.963], [4.259, 4.278, -11.972], [6.042, 1.458, -10.15], [3.991, 11.318, -10.149], [2.01, 1.412, -10.104], [8.018, 11.362, -10.105], [6.016, 7.081, -9.97], [4.014, 5.686, -9.972], [1.987, 7.086, -9.937], [0.018, 5.687, -9.934], [5.988, 2.786, -8.058], [1.998, 2.807, -8.055], [4.046, 9.986, -8.059], [0.007, 9.963, -8.057], [2.035, 8.573, -8.005], [6.033, 8.538, -8.007], [3.999, 4.231, -8.007], [7.999, 4.198, -8.004], [6.02, 7.095, -6.02], [6.02, 1.419, -6.02], [2.007, 7.095, -6.02], [2.007, 1.419, -6.02], [0.0, 0.0, -6.02], [0.0, 5.676, -6.02], [4.013, 0.0, -6.02], [4.013, 5.676, -6.02], [0.0, 9.932, -4.013], [0.0, 4.257, -4.013], [4.013, 9.932, -4.013], [4.013, 4.257, -4.013], [2.007, 2.838, -4.013], [2.007, 8.514, -4.013], [6.02, 2.838, -4.013], [6.02, 8.514, -4.013], [2.007, 1.419, -2.007], [2.007, 7.095, -2.007], [6.02, 1.419, -2.007], [6.02, 7.095, -2.007], [4.013, 5.676, -2.007], [4.013, 0.0, -2.007], [0.0, 5.676, -2.007], [0.0, 0.0, -2.007], [4.013, 4.257, 0.0], [4.013, 9.932, 0.0], [0.0, 4.257, 0.0], [0.0, 9.932, 0.0], [6.02, 8.514, 0.0], [6.02, 2.838, 0.0], [2.007, 8.514, 0.0], [2.007, 2.838, 0.0], [6.02, 7.095, 2.007], [6.02, 1.419, 2.007], [2.007, 7.095, 2.007], [2.007, 1.419, 2.007], [0.0, 0.0, 2.007], [0.0, 5.676, 2.007], [4.013, 0.0, 2.007], [4.013, 5.676, 2.007], [0.0, 9.932, 4.013], [0.0, 4.257, 4.013], [4.013, 9.932, 4.013], [4.013, 4.257, 4.013], [2.007, 2.838, 4.013], [2.007, 8.514, 4.013], [6.02, 2.838, 4.013], [6.02, 8.514, 4.013], [2.007, 1.419, 6.02], [2.007, 7.095, 6.02], [6.02, 1.419, 6.02], [6.02, 7.095, 6.02], [4.013, 5.676, 6.02], [4.013, 0.0, 6.02], [0.0, 5.676, 6.02], [0.0, 0.0, 6.02], [7.996, 4.197, 8.005], [3.998, 4.232, 8.007], [2.033, 8.572, 8.005], [6.033, 8.539, 8.007], [8.034, 9.964, 8.056], [4.044, 9.984, 8.059], [1.997, 2.808, 8.057], [5.986, 2.784, 8.06], [0.016, 5.685, 9.937], [1.985, 7.084, 9.935], [4.015, 5.691, 9.97], [6.016, 7.087, 9.975], [8.02, 11.359, 10.106], [2.011, 1.41, 10.106], [3.988, 11.312, 10.15], [6.038, 1.453, 10.151], [4.258, 4.283, 11.964], [5.765, 8.494, 11.976], [3.623, 9.702, 12.05], [6.392, 3.064, 12.048], [7.768, 9.941, 12.11], [2.264, 2.829, 12.11], [0.389, 4.639, 12.133], [1.608, 8.118, 12.136], [1.001, 6.385, 14.09], [6.428, 7.23, 14.187], [3.592, 5.528, 14.186], [3.777, 11.172, 14.266], [6.246, 1.589, 14.264], [6.569, 10.255, 14.363], [3.443, 2.506, 14.372], [1.117, 3.703, 14.655], [0.869, 9.066, 14.658], [5.003, 6.378, 16.338], [2.409, 10.162, 16.454], [4.956, 3.55, 16.384], [7.61, 2.605, 16.452], [5.067, 9.21, 16.381], [2.404, 7.284, 16.495], [7.612, 5.487, 16.501], [7.699, 11.219, 16.57], [2.312, 1.544, 16.574], [6.324, 7.378, 18.623], [0.997, 3.572, 18.643], [3.727, 11.09, 18.682], [0.99, 9.21, 18.649], [3.69, 5.394, 18.623], [6.289, 1.66, 18.675], [0.99, 6.395, 18.646], [3.68, 2.593, 18.683], [6.343, 10.169, 18.678], [2.364, 7.353, 20.807], [5.049, 3.588, 20.865], [7.71, 11.137, 20.846], [4.978, 9.197, 20.871], [7.659, 5.412, 20.833], [2.294, 1.61, 20.814], [5.009, 6.387, 20.82], [7.684, 2.599, 20.84], [2.333, 10.164, 20.86], [6.352, 7.34, 23.03], [1.054, 3.538, 23.004], [3.653, 11.156, 23.056], [1.018, 9.172, 23.056], [3.616, 5.46, 22.996], [6.346, 1.626, 23.037], [1.0, 6.38, 23.001], [3.663, 2.605, 22.996], [6.352, 10.156, 23.032]]}}, {"contact_face": "(111)", "contact_strains_percent": [2.9, 0.9], "area_angstrom2": 91.1, "formula": "Ge98Ir20Sn39", "electron_barrier_eV": 0.66, "hole_barrier_eV": -0.0, "interface_energy_J_per_m2": 0.91, "k_mesh": [4, 2, 1], "largest_force_eV_per_angstrom": 0.085, "relaxation_settled": true, "thickest_mixed_layer_angstrom": 3.1, "contact_atoms": 59, "contact_atoms_over_3.6_angstrom_from_the_semiconductors": 33, "structure_from_the_learned_potential": {"lattice_angstrom": [[-8.027, 0.0, 0.0], [-4.013, -11.351, 0.0], [1.032, -0.137, 39.097]], "species": ["Sn", "Sn", "Sn", "Sn", "Sn", "Ir", "Ir", "Ir", "Ir", "Ir", "Sn", "Sn", "Sn", "Sn", "Ge", "Ge", "Sn", "Ge", "Ge", "Ge", "Ge", "Ge", "Ge", "Ge", "Ge", "Ge", "Ge", "Ge", "Ge", "Ge", "Ge", "Ge", "Ge", "Ge", "Ge", "Ge", "Ge", "Ge", "Ge", "Ge", "Ge", "Ge", "Ge", "Ge", "Ge", "Ge", "Ge", "Ge", "Ge", "Ge", "Ge", "Ge", "Ge", "Ge", "Ge", "Ge", "Ge", "Ge", "Ge", "Ge", "Ge", "Ge", "Ge", "Ge", "Ge", "Ge", "Ge", "Ge", "Ge", "Ge", "Ge", "Ge", "Ge", "Ge", "Ge", "Ge", "Ge", "Ge", "Ge", "Ge", "Ge", "Ge", "Ge", "Ge", "Ge", "Ge", "Ge", "Ge", "Ge", "Ge", "Ge", "Ge", "Ge", "Ge", "Ge", "Ge", "Ge", "Ge", "Ge", "Ge", "Ge", "Ge", "Ge", "Ge", "Ge", "Ge", "Sn", "Ge", "Ge", "Ge", "Ge", "Ge", "Sn", "Sn", "Sn", "Ge", "Ge", "Ir", "Ir", "Ir", "Ir", "Ir", "Sn", "Sn", "Sn", "Sn", "Sn", "Sn", "Sn", "Sn", "Sn", "Sn", "Ir", "Ir", "Ir", "Ir", "Ir", "Sn", "Sn", "Sn", "Sn", "Sn", "Sn", "Sn", "Sn", "Sn", "Sn", "Ir", "Ir", "Ir", "Ir", "Ir", "Sn", "Sn", "Sn", "Sn", "Sn"], "cartesian_positions_angstrom": [[-4.777, -8.475, -15.053], [-9.181, -6.354, -14.958], [-5.004, -3.675, -14.986], [-0.74, -1.717, -14.991], [-9.04, -10.887, -14.918], [-7.675, -4.084, -14.23], [-3.367, -1.655, -14.175], [-11.676, -10.722, -14.098], [-3.739, -6.026, -14.183], [-7.747, -8.53, -13.897], [-6.34, -6.221, -13.714], [-6.256, -10.703, -13.354], [-2.248, -3.961, -13.149], [-10.206, -8.856, -12.679], [-7.341, -0.736, -12.136], [-7.141, -3.177, -12.089], [-4.686, -1.556, -11.972], [-4.225, -7.05, -11.947], [-6.786, -7.944, -11.625], [-1.855, -4.369, -10.358], [-6.118, -9.898, -10.125], [-10.017, -9.752, -10.034], [-7.892, -5.994, -10.145], [-6.076, -4.271, -10.068], [-12.009, -11.181, -9.97], [-3.962, -5.601, -10.02], [-8.116, -11.322, -9.932], [-1.968, -2.939, -8.191], [-6.029, -8.548, -8.03], [-8.057, -1.396, -8.057], [-6.055, -2.835, -8.049], [-10.041, -8.442, -7.981], [-3.992, -1.477, -8.01], [-4.045, -7.062, -8.031], [-8.007, -7.105, -7.979], [-10.033, -9.932, -6.02], [-6.02, -9.932, -6.02], [-6.02, -4.257, -6.02], [-2.007, -4.257, -6.02], [-8.027, -5.676, -6.02], [-4.013, -5.676, -6.02], [-8.027, -11.351, -6.02], [-4.013, -11.351, -6.02], [-8.027, -7.095, -4.013], [-4.013, -7.095, -4.013], [-4.013, -1.419, -4.013], [-8.027, -1.419, -4.013], [-6.02, -2.838, -4.013], [-2.007, -2.838, -4.013], [-6.02, -8.514, -4.013], [-10.033, -8.514, -4.013], [-6.02, -4.257, -2.007], [-2.007, -4.257, -2.007], [-6.02, -9.932, -2.007], [-10.033, -9.932, -2.007], [-8.027, -11.351, -2.007], [-4.013, -11.351, -2.007], [-4.013, -5.676, -2.007], [-8.027, -5.676, -2.007], [-4.013, -1.419, 0.0], [-8.027, -1.419, 0.0], [-4.013, -7.095, 0.0], [-8.027, -7.095, 0.0], [-6.02, -8.514, 0.0], [-10.033, -8.514, 0.0], [-2.007, -2.838, 0.0], [-6.02, -2.838, 0.0], [-6.02, -9.932, 2.007], [-10.033, -9.932, 2.007], [-2.007, -4.257, 2.007], [-6.02, -4.257, 2.007], [-4.013, -5.676, 2.007], [-8.027, -5.676, 2.007], [-4.013, -11.351, 2.007], [-8.027, -11.351, 2.007], [-4.013, -7.095, 4.013], [-8.027, -7.095, 4.013], [-8.027, -1.419, 4.013], [-4.013, -1.419, 4.013], [-2.007, -2.838, 4.013], [-6.02, -2.838, 4.013], [-10.033, -8.514, 4.013], [-6.02, -8.514, 4.013], [-2.007, -4.257, 6.02], [-6.02, -4.257, 6.02], [-10.033, -9.932, 6.02], [-6.02, -9.932, 6.02], [-4.013, -11.351, 6.02], [-8.027, -11.351, 6.02], [-8.027, -5.676, 6.02], [-4.013, -5.676, 6.02], [-2.007, -2.826, 7.969], [-3.966, -7.103, 7.997], [-6.027, -2.835, 8.008], [-8.038, -1.426, 8.03], [-6.011, -8.512, 8.04], [-10.041, -8.596, 8.108], [-8.068, -7.101, 8.062], [-4.018, -1.386, 8.099], [-3.934, -5.557, 9.916], [-6.093, -4.368, 9.917], [-1.942, -4.083, 10.064], [-5.994, -9.938, 10.066], [-8.1, -5.768, 10.218], [-0.306, -0.437, 10.28], [-3.776, -0.369, 10.436], [-9.521, -8.966, 10.748], [-2.013, -1.952, 11.506], [-6.225, -0.414, 11.656], [-3.356, -7.157, 11.701], [-5.651, -8.283, 11.867], [-5.989, -3.006, 11.913], [-7.951, -6.272, 13.027], [-3.775, -4.051, 13.181], [-7.786, -10.888, 13.3], [-3.818, -8.808, 13.675], [-7.871, -1.789, 13.754], [-2.654, -6.454, 14.008], [-2.315, -1.843, 14.041], [-10.56, -10.989, 14.061], [-6.528, -8.587, 14.134], [-6.659, -3.945, 14.128], [-5.287, -6.272, 14.968], [-9.165, -8.602, 14.987], [-9.241, -4.213, 15.024], [-5.069, -1.819, 15.038], [-5.224, -10.869, 15.096], [-6.581, -4.059, 16.875], [-2.503, -1.832, 16.86], [-10.553, -10.889, 16.838], [-6.563, -8.59, 16.89], [-2.6, -6.381, 16.817], [-5.23, -6.331, 17.731], [-9.247, -4.108, 17.747], [-5.184, -1.798, 17.743], [-5.21, -10.884, 17.77], [-9.243, -8.617, 17.735], [-7.864, -1.801, 18.611], [-7.879, -10.881, 18.634], [-3.87, -8.615, 18.62], [-7.913, -6.357, 18.625], [-3.88, -4.086, 18.612], [-5.274, -6.366, 20.469], [-9.244, -4.077, 20.466], [-5.21, -1.792, 20.479], [-5.238, -10.859, 20.489], [-9.253, -8.629, 20.49], [-3.909, -8.59, 21.349], [-7.925, -6.401, 21.382], [-3.897, -4.032, 21.347], [-7.859, -1.812, 21.324], [-7.899, -10.89, 21.396], [-6.578, -4.13, 22.176], [-2.457, -1.777, 22.212], [-10.576, -10.894, 22.227], [-6.574, -8.663, 22.39], [-2.598, -6.276, 22.189]]}, "structure_relaxed_in_r2scan": {"lattice_angstrom": [[-8.027, 0.0, 0.0], [-4.013, -11.351, 0.0], [1.009, -0.154, 39.08]], "species": ["Sn", "Sn", "Sn", "Sn", "Sn", "Ir", "Ir", "Ir", "Ir", "Ir", "Sn", "Sn", "Sn", "Sn", "Ge", "Ge", "Sn", "Ge", "Ge", "Ge", "Ge", "Ge", "Ge", "Ge", "Ge", "Ge", "Ge", "Ge", "Ge", "Ge", "Ge", "Ge", "Ge", "Ge", "Ge", "Ge", "Ge", "Ge", "Ge", "Ge", "Ge", "Ge", "Ge", "Ge", "Ge", "Ge", "Ge", "Ge", "Ge", "Ge", "Ge", "Ge", "Ge", "Ge", "Ge", "Ge", "Ge", "Ge", "Ge", "Ge", "Ge", "Ge", "Ge", "Ge", "Ge", "Ge", "Ge", "Ge", "Ge", "Ge", "Ge", "Ge", "Ge", "Ge", "Ge", "Ge", "Ge", "Ge", "Ge", "Ge", "Ge", "Ge", "Ge", "Ge", "Ge", "Ge", "Ge", "Ge", "Ge", "Ge", "Ge", "Ge", "Ge", "Ge", "Ge", "Ge", "Ge", "Ge", "Ge", "Ge", "Ge", "Ge", "Ge", "Ge", "Ge", "Ge", "Sn", "Ge", "Ge", "Ge", "Ge", "Ge", "Sn", "Sn", "Sn", "Ge", "Ge", "Ir", "Ir", "Ir", "Ir", "Ir", "Sn", "Sn", "Sn", "Sn", "Sn", "Sn", "Sn", "Sn", "Sn", "Sn", "Ir", "Ir", "Ir", "Ir", "Ir", "Sn", "Sn", "Sn", "Sn", "Sn", "Sn", "Sn", "Sn", "Sn", "Sn", "Ir", "Ir", "Ir", "Ir", "Ir", "Sn", "Sn", "Sn", "Sn", "Sn"], "cartesian_positions_angstrom": [[-4.745, -8.46, -15.064], [-9.166, -6.344, -14.96], [-4.944, -3.718, -14.997], [-0.693, -1.744, -15.007], [-9.03, -10.886, -14.936], [-7.623, -4.118, -14.266], [-3.294, -1.676, -14.227], [-11.667, -10.726, -14.109], [-3.727, -6.008, -14.13], [-7.791, -8.557, -13.89], [-6.331, -6.264, -13.682], [-6.252, -10.695, -13.435], [-2.176, -3.964, -13.137], [-10.219, -8.873, -12.651], [-7.478, -0.764, -12.138], [-6.989, -3.145, -12.14], [-4.64, -1.563, -12.039], [-4.223, -7.05, -11.924], [-6.808, -7.978, -11.603], [-1.887, -4.378, -10.343], [-6.145, -9.87, -10.048], [-10.031, -9.756, -10.025], [-7.917, -6.009, -10.159], [-6.124, -4.29, -10.051], [-12.035, -11.162, -9.962], [-3.994, -5.596, -9.998], [-8.14, -11.329, -9.958], [-1.97, -2.941, -8.178], [-6.036, -8.518, -7.985], [-8.072, -1.387, -8.054], [-6.07, -2.828, -8.057], [-10.039, -8.44, -7.98], [-4.001, -1.484, -8.019], [-4.046, -7.06, -8.021], [-8.015, -7.09, -7.983], [-10.033, -9.932, -6.02], [-6.02, -9.932, -6.02], [-6.02, -4.257, -6.02], [-2.007, -4.257, -6.02], [-8.027, -5.676, -6.02], [-4.013, -5.676, -6.02], [-8.027, -11.351, -6.02], [-4.013, -11.351, -6.02], [-8.027, -7.095, -4.013], [-4.013, -7.095, -4.013], [-4.013, -1.419, -4.013], [-8.027, -1.419, -4.013], [-6.02, -2.838, -4.013], [-2.007, -2.838, -4.013], [-6.02, -8.514, -4.013], [-10.033, -8.514, -4.013], [-6.02, -4.257, -2.007], [-2.007, -4.257, -2.007], [-6.02, -9.932, -2.007], [-10.033, -9.932, -2.007], [-8.027, -11.351, -2.007], [-4.013, -11.351, -2.007], [-4.013, -5.676, -2.007], [-8.027, -5.676, -2.007], [-4.013, -1.419, 0.0], [-8.027, -1.419, 0.0], [-4.013, -7.095, 0.0], [-8.027, -7.095, 0.0], [-6.02, -8.514, 0.0], [-10.033, -8.514, 0.0], [-2.007, -2.838, 0.0], [-6.02, -2.838, 0.0], [-6.02, -9.932, 2.007], [-10.033, -9.932, 2.007], [-2.007, -4.257, 2.007], [-6.02, -4.257, 2.007], [-4.013, -5.676, 2.007], [-8.027, -5.676, 2.007], [-4.013, -11.351, 2.007], [-8.027, -11.351, 2.007], [-4.013, -7.095, 4.013], [-8.027, -7.095, 4.013], [-8.027, -1.419, 4.013], [-4.013, -1.419, 4.013], [-2.007, -2.838, 4.013], [-6.02, -2.838, 4.013], [-10.033, -8.514, 4.013], [-6.02, -8.514, 4.013], [-2.007, -4.257, 6.02], [-6.02, -4.257, 6.02], [-10.033, -9.932, 6.02], [-6.02, -9.932, 6.02], [-4.013, -11.351, 6.02], [-8.027, -11.351, 6.02], [-8.027, -5.676, 6.02], [-4.013, -5.676, 6.02], [-1.994, -2.83, 7.984], [-3.974, -7.106, 7.981], [-6.029, -2.83, 8.007], [-8.033, -1.407, 8.039], [-6.023, -8.502, 8.027], [-10.056, -8.582, 8.068], [-8.077, -7.108, 8.057], [-4.011, -1.412, 8.067], [-3.899, -5.544, 9.872], [-6.062, -4.382, 9.903], [-1.912, -4.059, 10.104], [-6.0, -9.898, 10.074], [-8.072, -5.756, 10.198], [-0.268, -0.38, 10.284], [-3.76, -0.352, 10.352], [-9.593, -9.035, 10.682], [-2.025, -1.907, 11.546], [-6.154, -0.526, 11.7], [-3.359, -7.141, 11.688], [-5.702, -8.202, 11.86], [-6.012, -3.096, 11.946], [-7.968, -6.264, 13.019], [-3.711, -4.034, 13.1], [-7.796, -10.883, 13.352], [-3.772, -8.806, 13.621], [-7.888, -1.784, 13.77], [-2.656, -6.427, 14.009], [-2.332, -1.814, 14.073], [-10.54, -10.989, 14.048], [-6.534, -8.591, 14.123], [-6.733, -3.968, 14.135], [-5.288, -6.254, 14.947], [-9.164, -8.573, 14.991], [-9.282, -4.203, 15.041], [-5.089, -1.855, 15.059], [-5.202, -10.86, 15.102], [-6.573, -4.062, 16.86], [-2.495, -1.812, 16.861], [-10.52, -10.882, 16.827], [-6.542, -8.591, 16.873], [-2.586, -6.382, 16.813], [-5.227, -6.325, 17.712], [-9.259, -4.108, 17.744], [-5.173, -1.794, 17.766], [-5.18, -10.887, 17.776], [-9.225, -8.613, 17.734], [-7.872, -1.82, 18.597], [-7.869, -10.877, 18.645], [-3.868, -8.61, 18.603], [-7.918, -6.352, 18.606], [-3.89, -4.09, 18.603], [-5.262, -6.373, 20.461], [-9.234, -4.095, 20.468], [-5.205, -1.79, 20.485], [-5.225, -10.87, 20.497], [-9.252, -8.64, 20.483], [-3.902, -8.604, 21.337], [-7.923, -6.413, 21.366], [-3.899, -4.032, 21.331], [-7.848, -1.838, 21.315], [-7.903, -10.886, 21.396], [-6.567, -4.144, 22.149], [-2.458, -1.79, 22.185], [-10.587, -10.911, 22.213], [-6.569, -8.667, 22.387], [-2.596, -6.29, 22.2]]}}], "notes_on_the_results": {"notes": ["at hole barriers under 0.02 eV the Fermi level is inside r²SCAN's own valence band, whose holes may hold the barrier up", "in 1 of its 2 cells the two crystals have mixed, so the interface isn't abrupt: the barrier there is that of the mixed layer found, and not of the contact's own crystal and face, and the interface energy includes the heat of that reaction, as far as this thin cell and short search let it go"]}, "run_times": ["structure search with the learned potential PET-MAD, 2 runs (157 to 167 atoms): 502 to 757 s each on 16 vCPUs (AMD EPYC).", "r²SCAN relaxation in our DFT code, 2 runs (157 to 167 atoms): 403 to 510 s each on 16 vCPUs (Intel Xeon).", "r²SCAN single point in our DFT code (167 atoms): 267 s on 60 vCPUs (AMD EPYC).", "r²SCAN single point in our DFT code (157 atoms): 98 s on 60 vCPUs (AMD EPYC)."]}